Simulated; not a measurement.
{"formula": "GeSiTe3", "space_group": "P-31m", "property": "relaxed structure and formation energy", "method": {"name": "r²SCAN+rVV10", "program": "dft", "known_error": "On layered crystals in our tests, it missed measured formation enthalpies by 0.08 eV per atom and volumes by 1.9% on average. Its competing phases and elements may have used any of our builds. Put on one zero, their energies agreed within 0.13 meV per atom in nine of ten, but about one magnetic run in fifty ended in another state."}, "notes": ["A learned potential took the relaxation's first steps, and DFT finished it. No distortion of lower symmetry was looked for, except any that an order of spins or orbitals brings, so the crystal may be unstable against one.", "The values with spin–orbit coupling rest on a further run, with no atom moved. All the others leave it out.", "The hull is built from a list of measured and predicted phases of these elements, in the same method. Most of those were relaxed by a learned potential and then loosely by DFT, which in a few left the potential's cell as it was.", "The states at the Fermi level are averaged over about 0.1 eV.", "Our list of phases has no other structure of this formula, so none was compared."], "structure": {"cell": {"a": 6.88, "c": 7.074}, "sites": [["Ge", "2c", "1/3", "2/3", 0], ["Si", "2e", 0, 0, 0.1633], ["Te", "6k", 0.3491, 0, 0.2659]], "relaxed_in": "r²SCAN+rVV10", "before_relaxation": {"source": "a calculated one from the Open Quantum Materials Database", "space_group": "P-31m", "cell": {"a": 6.942, "c": 7.322}, "sites": [["Ge", "2c", "1/3", "2/3", 0], ["Si", "2e", 0, 0, 0.1589], ["Te", "6k", 0.3491, 0, 0.2598]]}}, "values": {"formation_energy_eV_per_atom": -0.067, "energy_above_hull_meV_per_atom": 10, "cohesive_energy_eV_per_atom": 3.34, "band_gap_eV": 0.0, "states_at_fermi_level_per_eV_per_atom": 0.46, "unenhanced_sommerfeld_coefficient_mJ_per_K2_per_mol_of_atoms": 1.09, "density_g_per_cm3": 5.54, "volume_Å3_per_atom": 29.0, "magnetic_order": "none", "formation_energy_with_spin_orbit_eV_per_atom": -0.064, "band_gap_with_spin_orbit_eV": 0.0, "states_at_fermi_level_with_spin_orbit_per_eV_per_atom": 0.47, "dimensions_of_bonding": 2, "is_polar": false, "nearest_neighbours_Å": {"Si–Si": 2.31, "Si–Te": 2.51, "Ge–Te": 2.93}, "neighbours": {"Ge": "6 Te at 2.93 Å [GeTe₆ octahedron, angles 83 to 99°]", "Si": "1 Si at 2.31 Å and 3 Te at 2.51 Å [SiTe₃, with angles of 112°]", "Te": "1 Si at 2.51 Å and 2 Ge at 2.93 Å"}, "shortest_distances_of_other_pairs_Å": {"Ge–Ge": 3.97}, "lowest_mixture_of_other_formulas": [{"formula": "SiTe2", "space_group": "P2_1/c", "share_of_atoms": 0.6, "formation_energy_eV_per_atom": -0.082, "structure_is_by_analogy": true}, {"formula": "GeTe", "space_group": "R-3m", "share_of_atoms": 0.4, "formation_energy_eV_per_atom": -0.069, "structure_is_from": "Alexandria"}], "energy_above_that_mixture_meV_per_atom": 10}, "notes_on_the_results": {"notes": ["Through its 6 Te, Ge shares edges with 3 Ge, and corners with 6 Si. Through its 3 Te, Si shares corners with 6 Ge.", "The strongest bonds, judged by their lengths, form layers, and the shortest contact between those is Te–Te at 3.91 Å.", "The formation energy is relative to diamond Ge, diamond Si and trigonal Te.", "The relaxed crystal is itself among the listed phases, one from OQMD.", "No moments survive from a start with parallel spins."]}, "run_times": {"relaxation_and_ground_state": ["The learned potential PET-MAD, first guess at the structure, which DFT may not use (10 atoms): 11 s on 4 vCPUs (AMD EPYC).", "r²SCAN+rVV10 single point, 3 runs (10 atoms): from 7 s (5×5×5 k-mesh, light settings) to 19 s (4×4×4 k-mesh, spin-polarised) on 4 vCPUs (Intel Xeon), summing to 35 s.", "r²SCAN+rVV10 relaxation (10 atoms, 150 k-points, 8 steps): 27 s on 4 vCPUs (Intel Xeon 6975P-C).", "r²SCAN+rVV10 relaxation (10 atoms, 7×7×7 k-mesh, 5 steps): 15 s on 16 vCPUs (AMD EPYC).", "r²SCAN+rVV10 single point with band energies (10 atoms, 192 k-points, bands at 116 k-points): 10 s on 16 vCPUs (AMD EPYC).", "r²SCAN+rVV10 single point with density of states (10 atoms, 81 k-points, 648-point k-mesh for the density of states): 33 s on 16 vCPUs (Intel Xeon).", "r²SCAN+rVV10+SOC single point with density of states (10 atoms, 81 k-points, 648-point k-mesh for the density of states): 4 s on one H100 GPU.", "Together these used 20 vCPU-minutes and 4 s of an H100."]}}